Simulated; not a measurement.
{"formula": "Sn2TeS6", "space_group": "P-31m", "property": "Seebeck coefficient against doping and temperature", "of": {"carriers": "electrons"}, "method": {"name": "Boltzmann equation at a constant relaxation time, on HSE06's bands with spin–orbit coupling, as our own script fitted them to its levels and r²SCAN's", "program": "The DFT code and BoltzTraP2 26.3.1", "known_error": "In our tests on 16 doped crystals with gaps under 1 eV in r²SCAN, it missed 66 measured coefficients by 20 μV/K in the median, and nine in ten by under 70."}, "notes": ["BoltzTraP2 interpolated the bands from 144 k-points that symmetry leaves distinct, and misses further points near the edges by about 1 meV.", "Each mass is that of one parabolic band with as many electrons and the same conductivity or Seebeck coefficient.", "The values without an axis are for grains of all orientations side by side.", "While one sign of carrier conducts, the coefficient depends on how the relaxation time changes with energy, and not on its length. The second set of values has scattering in proportion to the density of states, which in doped crystals missed measurements by more, nearly always falling short, and sometimes had the wrong sign.", "The highest power factor is sought among the dopings of 10¹⁷ to 10²¹ per cm³ that give the coefficient the carriers' own sign, and leave the Fermi level within 0.5 eV of the gap.", "Doping only moves the Fermi level in the static crystal's bands, which is crude at 10²¹ per cm³. Phonon drag and polarons are left out, and whether the crystal can be so doped or so heated isn't calculated.", "The remaining notes are on the crystal's structure and ground state.", "Without spin–orbit coupling, a narrow gap in r²SCAN+rVV10 of a compound of Sb, Te, Hg or Tl can be too wide as well as too narrow."], "caution": "Some of these results are doubtful; see the notes after them.", "structure": {"cell": {"a": 6.427, "c": 5.988}, "sites": [["Sn", "2c", "1/3", "2/3", 0], ["Te", "1a", 0, 0, 0], ["S", "6k", 0.3456, 0, 0.2485]], "relaxed_in": "r²SCAN+rVV10", "starting_structure": "a calculated one from the Alexandria database"}, "values": {"net_doping_per_cm3": [1e+18, 1e+19, 1e+20, 1e+21], "seebeck_coefficient_microvolt_per_K": {"300 K": [-570, -374, -192, -65], "600 K": [-676, -478, -285, -114], "900 K": [-725, -529, -332, -146]}, "seebeck_coefficient_with_scattering_by_density_of_states_microvolt_per_K": {"300 K": [-507, -309, -121, -52], "600 K": [-605, -408, -219, -84], "900 K": [-663, -469, -276, -108]}, "seebeck_coefficient_by_axis_microvolt_per_K": {"a": {"300 K": [-582, -386, -202, -69], "600 K": [-688, -490, -295, -119], "900 K": [-734, -538, -340, -150]}, "c": {"300 K": [-529, -332, -148, -15], "600 K": [-609, -411, -217, -46], "900 K": [-647, -456, -260, -81]}}, "conductivity_over_relaxation_time_1e18_per_ohm_m_s": {"300 K": [0.039, 0.39, 4.0, 40], "600 K": [0.04, 0.4, 4.0, 39], "900 K": [0.039, 0.39, 3.9, 38]}, "conductivity_over_relaxation_time_by_axis_1e18_per_ohm_m_s": {"a": {"300 K": [0.045, 0.45, 4.8, 55], "600 K": [0.051, 0.51, 5.2, 55], "900 K": [0.052, 0.52, 5.3, 53]}, "c": {"300 K": [0.026, 0.26, 2.3, 9.4], "600 K": [0.018, 0.17, 1.6, 8.3], "900 K": [0.012, 0.12, 1.2, 7.1]}}, "undoped_seebeck_coefficient_microvolt_per_K": {"900 K": -227}, "undoped_seebeck_coefficient_with_scattering_by_density_of_states_microvolt_per_K": {"900 K": 39}, "undoped_seebeck_coefficient_by_axis_microvolt_per_K": {"a": {"900 K": -362}, "c": {"900 K": 319}}, "undoped_conductivity_over_relaxation_time_1e18_per_ohm_m_s": {"900 K": 0.0028}, "undoped_conductivity_over_relaxation_time_by_axis_1e18_per_ohm_m_s": {"a": {"900 K": 0.0034}, "c": {"900 K": 0.0017}}, "undoped_carriers_of_each_sign_per_cm3": {"900 K": 4.4e+16}, "fermi_level_above_the_conduction_band_bottom_eV": {"300 K": [-0.11, -0.04, 0.03, 0.18], "600 K": [-0.27, -0.15, -0.02, 0.17], "900 K": [-0.46, -0.28, -0.09, 0.14]}, "conductivity_mass_in_electron_masses": {"300 K": [0.73, 0.73, 0.7, 0.71], "600 K": [0.71, 0.71, 0.71, 0.72], "900 K": [0.72, 0.72, 0.72, 0.75]}, "seebeck_mass_in_electron_masses": {"300 K": [1.8, 1.8, 1.9, 2.2], "600 K": [2.1, 2.1, 2.1, 2.1], "900 K": [2.0, 2.0, 2.0, 2.0]}, "highest_power_factor_over_relaxation_time_1e10_W_per_m_K2_s": {"300 K": 20, "600 K": 53, "900 K": 81}, "doping_at_that_power_factor_per_cm3": {"300 K": 4e+20, "600 K": 7e+20, "900 K": 8e+20}, "seebeck_coefficient_at_that_power_factor_microvolt_per_K": {"300 K": -107, "600 K": -140, "900 K": -161}, "gap_of_these_bands_eV": 1.36}, "ground_state": {"method": "r²SCAN+rVV10", "program": "dft", "energy_above_hull_meV_per_atom": 38, "magnetic_order": "none"}, "notes_on_the_results": {"notes": ["The bands are r²SCAN's, corrected by a fit to HSE06's own levels at 43 k-points. Near the edges the fit misses a point that is left out of it by about 2 meV, on average.", "The bands have a gap of 1.36 eV, against a gap of 0.97 eV in r²SCAN with spin–orbit coupling.", "Within 0.3 eV of their bottom, the conduction bands have minima at a point near k = (0.64, −0.29, 0.33) (2 valleys), at a point near k = (0.67, −0.33, 0.33) (2 valleys, 0.06 eV higher), at a point near k = (0.33, 0.33, 0.2) (2 valleys, 0.06 eV higher) and at a point near k = (0.33, 0.33, 0.2) (2 valleys, 0.23 eV higher). Here k is in the reciprocal axes of the conventional cell. Valleys with a barrier of under 15 meV between them count as one.", "The undoped values hang on the gap, and the coefficient above all on the assumption that electrons and holes have the same relaxation time. At 900 K the two sets disagree even in its sign, so the bands alone don't settle it. At 900 K they hold only for a perfect crystal, since a real one's defects can outnumber so few carriers. At 300 and 600 K the gap is too wide for the sums to give them."]}, "run_times": {"this_property": ["r²SCAN single point, 2 runs (9 atoms): 7 s (4×4×4 k-mesh) and 16 s (252 k-points) on 4 vCPUs (AMD EPYC).", "r²SCAN single point with band energies, 4 runs (9 atoms, 4×4×4 k-mesh): from 12 s (bands at 21 k-points) to 16 s (bands at 45 k-points) on 4 vCPUs (AMD EPYC), summing to 56 s.", "r²SCAN+SOC single point with band energies, 3 runs (9 atoms, 4×4×4 k-mesh): from 6 s (bands at 14 k-points) to 18 s (bands at 130 k-points) on 16 vCPUs (AMD EPYC), summing to 35 s.", "r²SCAN+SOC single point with band energies, 2 runs (9 atoms, 4×4×4 k-mesh): 12 s (bands at 3 k-points) and 14 s (bands at 7 k-points) on 4 vCPUs (Intel Xeon).", "Gaussian-process model of a hybrid's correction to the bands, 3 runs: 1 to 2 s each on 4 vCPUs (AMD EPYC), summing to 5 s.", "HSE06+SOC single point with band energies, 2 runs (9 atoms, 3×3×3 k-mesh, light settings): 67 s (bands at 20 k-points) and 76 s (bands at 16 k-points) on 16 vCPUs (AMD EPYC).", "BoltzTraP2, band interpolation and Boltzmann transport (9 atoms, 5 bands, 144 irreducible k-points): 6 s on 4 vCPUs (AMD EPYC).", "BoltzTraP2, band interpolation and search for valleys (9 atoms, 5 bands, 144 irreducible k-points): 4 s on 4 vCPUs (AMD EPYC).", "Together these used 55 vCPU-minutes."]}}